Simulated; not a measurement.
{"formula": "YGa6", "space_group": "P4/nbm", "property": "Raman spectrum", "method": {"name": "harmonic modes at Γ, from force constants by perturbation theory in r²SCAN", "program": "The DFT code, with our own scripts for the modes and their symmetries", "known_error": "In our tests on 8 metals, half of 23 measured Raman lines were met within 2.1%, but three were 13 to 15% off."}, "notes": ["The lines' areas aren't calculated.", "A negative frequency is an imaginary one.", "The k-points can move a metal's low modes far: in our tests a denser mesh raised one by half in one metal, and made a large imaginary one real in another."], "caution": "Some of these results are doubtful; see the notes after them.", "structure": {"origin_choice": 2, "cell": {"a": 5.933, "c": 7.505}, "sites": [["Y", "2c", 0.75, 0.25, 0], ["Ga", "4g", 0.25, 0.25, 0.1616], ["Ga", "8m", 0.064, 0.936, 0.3499]], "relaxed_in": "r²SCAN", "starting_structure": "a measured one from the Crystallography Open Database"}, "values": {"lines_allowed_by_symmetry": 13, "strongest_line_cm-1": null, "strongest_line_percent_of_area": null, "strongest_line_efficiency_1e-9_per_cm_per_sr": null, "total_efficiency_1e-9_per_cm_per_sr": null, "lines": [{"frequency_cm-1": -20, "symmetry": "Eg", "kinetic_energy_and_motion": "Ga 98%"}, {"frequency_cm-1": 58, "symmetry": "A1g", "kinetic_energy_and_motion": "Ga 100%"}, {"frequency_cm-1": 64, "symmetry": "Eg", "kinetic_energy_and_motion": "Ga 100%"}, {"frequency_cm-1": 68, "symmetry": "B2g", "kinetic_energy_and_motion": "Ga 100%"}, {"frequency_cm-1": 118, "symmetry": "Eg", "kinetic_energy_and_motion": "Y 78%, Ga 22%"}, {"frequency_cm-1": 125, "symmetry": "B1g", "kinetic_energy_and_motion": "Ga 100%"}, {"frequency_cm-1": 128, "symmetry": "B2g", "kinetic_energy_and_motion": "Y 91%"}, {"frequency_cm-1": 160, "symmetry": "Eg", "kinetic_energy_and_motion": "Ga 84%, Y 16%"}, {"frequency_cm-1": 196, "symmetry": "Eg", "kinetic_energy_and_motion": "Ga 98%"}, {"frequency_cm-1": 224, "symmetry": "A1g", "kinetic_energy_and_motion": "Ga 100%"}, {"frequency_cm-1": 235, "symmetry": "B2g", "kinetic_energy_and_motion": "Ga 91%"}, {"frequency_cm-1": 238, "symmetry": "Eg", "kinetic_energy_and_motion": "Ga 99%"}, {"frequency_cm-1": 263, "symmetry": "A1g", "kinetic_energy_and_motion": "Ga 100%"}], "optical_modes_by_where_symmetry_allows_them": {"Raman": "3A1g + B1g + 3B2g + 6Eg", "infrared": "3A2u + 5Eu", "neither Raman nor infrared": "2A1u + 2A2g + 2B1u + B2u"}}, "ground_state": {"method": "r²SCAN", "program": "dft", "energy_above_hull_meV_per_atom": 0, "magnetic_order": "none"}, "notes_on_the_results": {"notes": ["In r²SCAN the crystal has no gap, so any laser would be in resonance.", "The lowest frequency is too near zero to tell whether the crystal would distort, since for such a vibration a real one under 22 cm⁻¹ can't be told from an imaginary one.", "An imaginary mode, A2u at 20i cm⁻¹, isn't Raman-active, and so isn't among the lines.", "Its harmonic spectrum, by frozen waves, has a mode of 22i cm⁻¹ at Γ, so the crystal may distort at 0 K, and all of this is for the undistorted structure."]}, "run_times": {"this_property": ["r²SCAN DFPT Γ-point phonons with their ground state (14 atoms, 360 k-points): 12 min on 16 vCPUs (Intel Xeon 6975P-C)."]}}